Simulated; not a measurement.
{"formula": "LiCmCu2P2", "space_group": "P-3m1", "property": "relaxed structure and formation energy", "method": {"name": "r²SCAN", "program": "dft", "known_error": "On compounds of Pa to Cm in our tests, with or without rVV10, it missed over 50 measured formation enthalpies by 0.07 to 0.08 eV per atom and 147 volumes by 2.2% on average."}, "notes": ["DFT took every step of the relaxation. No distortion of lower symmetry was looked for, except any that an order of spins or orbitals brings, so the crystal may be unstable against one.", "The values with spin–orbit coupling rest on a further run, with no atom moved and the spins started along c. All the others leave it out. With Pa to Cm we haven't tested the coupling's effect on the formation energy against measurement, and it can differ much between functionals and between programs.", "The hull is built from a list of measured and predicted phases of these elements, in the same method. Most of those were relaxed by a learned potential and then loosely by DFT, which in a few left the potential's cell as it was.", "In our tests the cohesive energies of 22 transition metals missed by 0.4 eV per atom on average, and a compound carries its elements' errors in proportion.", "In our tests the cohesive energies of Th to Cm missed by up to 1 eV per atom.", "The density takes Cm's mass number as 247.", "The states at the Fermi level are averaged over about 0.1 eV.", "Our list of phases has no other structure of this formula, so none was compared.", "Nearly all the compounds of Cm from which the hull is built are copies of like elements' compounds, so a missing competing phase is likelier than usual.", "Curium has no stable isotope, so this crystal is radioactive.", "r²SCAN can choose the wrong magnetic order in a metal."], "values": {"formation_energy_eV_per_atom": -0.856, "energy_above_hull_meV_per_atom": 0, "cohesive_energy_eV_per_atom": 4.18, "band_gap_eV": 0.0, "states_at_fermi_level_per_eV_per_atom": 0.05, "unenhanced_sommerfeld_coefficient_mJ_per_K2_per_mol_of_atoms": 0.11, "density_g_per_cm3": 8.02, "volume_Å3_per_atom": 15.28, "magnetic_order": "ferromagnetic", "kind_of_order_is_decided_in_this_method": true, "net_moment_μB_per_formula_unit": 7.0, "formation_energy_with_spin_orbit_eV_per_atom": -0.85, "band_gap_with_spin_orbit_eV": 0.0, "states_at_fermi_level_with_spin_orbit_per_eV_per_atom": 0.05, "dimensions_of_bonding": 3, "is_polar": false, "nearest_neighbours_Å": {"Cu–P": 2.35, "Li–Cu": 2.54, "Cm–P": 2.91}, "neighbours": {"Li": "6 Cu at 2.54 Å and 6 P at 2.78 Å", "Cm": "6 P at 2.91 Å and 6 Cu at 3.22 Å [CmP₆ octahedron, angles 87 to 93°]", "Cu": "4 P (3 at 2.35 and 1 at 2.63 Å), 3 Li at 2.54 Å, 3 Cu at 3.16 Å and 3 Cm at 3.22 Å [CuP₄ tetrahedron, uneven bonds, angles 102 to 116°]", "P": "4 Cu (3 at 2.35 and 1 at 2.63 Å), 3 Li at 2.78 Å and 3 Cm at 2.91 Å"}, "shortest_distances_of_other_pairs_Å": {"Li–Cm": 3.33, "Li–Li": 3.99, "Cm–Cm": 3.99}}, "structure": {"cell": {"a": 3.987, "c": 6.661}, "sites": [["Li", "1a", 0, 0, 0], ["Cm", "1b", 0, 0, 0.5], ["Cu", "2d", "1/3", "2/3", 0.1624], ["P", "2d", "1/3", "2/3", 0.767]], "relaxed_in": "r²SCAN", "before_relaxation": {"source": "a calculated one, made by putting other elements into a structure from the Materials Project or the Crystallography Open Database, with its cell estimated from like compounds, by learned potentials and a fit to DFT's volumes", "space_group": "P-3m1", "cell": {"a": 4.003, "c": 6.676}, "sites": [["Li", "1a", 0, 0, 0], ["Cm", "1b", 0, 0, 0.5], ["Cu", "2d", "1/3", "2/3", 0.1593], ["P", "2d", "1/3", "2/3", 0.7674]]}}, "notes_on_the_results": {"notes": ["Through its 6 P, Li shares faces with 2 Cm and 6 Cu, edges with 6 Li, and corners with 12 Cm and 6 Cu. Through its 6 P, Cm shares faces with 2 Li, edges with 6 Cm and 6 Cu, and corners with 12 Li and 12 Cu. Through its 4 P, Cu shares faces with 3 Li, edges with 3 Cm and 3 Cu, and corners with 3 Li, 6 Cm and 6 Cu (Cu–P–Cu 116°).", "The formation energy is relative to bcc Li, antiferromagnetic distorted double hcp Cm, fcc Cu and black P (measured enthalpies usually start from red P or else from white P, which lies higher).", "The relaxed crystal is itself among the listed phases, one built by analogy with a form of LiSmCu₂P₂.", "Its electrons could fill whole bands, but these overlap the next by at least 0.95 eV.", "The lowest mixture of other formulas isn't listed, since one of its compounds is held out so that predictions can be checked on it. It counts in the hull as any other does."]}, "run_times": {"relaxation_and_ground_state": ["r²SCAN single point, 9 runs (spin-polarised): from 14 s (6 atoms, 450 k-points, light settings) to 3.1 min (12 atoms, 288 k-points, light settings) on 4 vCPUs, summing to 7.9 min.", "r²SCAN single point, 3 runs (24 atoms, 144 k-points, spin-polarised, light settings): 22 to 32 s each on 16 vCPUs (AMD EPYC), summing to 78 s.", "r²SCAN relaxation (6 atoms, 450 k-points, spin-polarised, 8 steps): 2.6 min on 4 vCPUs (Intel Xeon Platinum 8488C).", "r²SCAN single point with band energies, 2 runs (6 atoms, 1,176 k-points, spin-polarised): 1.9 min (bands at 27 k-points) and 3.6 min (bands at 320 k-points) on 4 vCPUs.", "r²SCAN single point with density of states (6 atoms, 243 k-points, 1,944-point k-mesh for the density of states, spin-polarised): 20 s on 4 vCPUs (AMD EPYC 9R45).", "r²SCAN+SOC single point with density of states (6 atoms, 243 k-points, 1,944-point k-mesh for the density of states): 89 s on 4 vCPUs (AMD EPYC 9R45).", "Together these used 92 vCPU-minutes."]}}